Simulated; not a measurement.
{"formula": "KPO2NH", "space_group": "R-3", "property": "large polarons", "method": {"name": "r²SCAN, by Fröhlich's model and Feynman's solution of it, from the band masses, the Born charges and the vibrations at Γ", "program": "dft", "known_error": "In our tests on six simple semiconductors and halides, the electrons' coupling lay within 20% of the value that follows from measurements in five (listed by Devreese, arXiv:cond-mat/0004497) and was half of it in CuCl (whose measured phonon we took from memory), and holes, edges of d or f bands and compounds of Pb, Bi or Po weren't tested."}, "notes": ["Masses are in electron masses, at the polar phonons' energy from each band edge, and α is the Fröhlich coupling. The model leaves out short-range forces, which can trap a carrier whatever its α.", "Here k is in the reciprocal vectors of the cell that is given.", "The remaining notes are on the crystal's structure and ground state.", "The gap in r²SCAN is typically 20 to 30% too narrow, by our tests."], "values": {"electron_frohlich_coupling": 3.25, "electron_polaron_binding_meV": 143, "electron_polaron_mass_m_e": 1.0, "hole_frohlich_coupling": null, "hole_polaron_binding_meV": null, "hole_polaron_mass_m_e": null, "mean_longitudinal_polar_phonon_meV": 42}, "structure": {"cell": {"a": 12.641, "c": 10.174}, "sites": [["K", "18f", 0.0376, 0.2636, 0.0902], ["P", "18f", 0.0229, 0.1472, 0.6976], ["O", "18f", 0.029, 0.1749, 0.8411], ["O", "18f", 0.0392, 0.2437, 0.6], ["N", "18f", 0.0211, 0.1332, 0.3379], ["H", "18f", 0.0284, 0.1696, 0.43]], "relaxed_in": "r²SCAN", "starting_structure": "a calculated one from the Materials Project"}, "ground_state": {"method": "r²SCAN", "program": "dft", "energy_above_hull_meV_per_atom": 0, "magnetic_order": "none"}, "notes_on_the_results": {"notes": ["ε∞ is 2.46 and ε₀ is 5.70, and 1/ε∞ − 1/ε₀, as a mean over directions, is 0.231. The longitudinal polar modes that screen most lie between 16 and 152 meV. One mean stands for them only roughly.", "Electrons, at Γ: the conductivity mass is 0.51, and α uses ⟨√m⟩² = 0.51. Summed over the polar modes, α is 3.25, and with a mean phonon of 42 meV the length √(ħ/2mω) is 13.3 Å. The polaron is bound by 143 meV, and its mass is 1.0.", "Holes, at a point near k = (0.3, 0.4, 0.5): their bands are flat in some direction, so they have no mass, and the model doesn't apply."]}, "run_times": {"this_property": ["r²SCAN DFPT Γ-point phonons, permittivity and Born charges with their ground state (36 atoms, 3×3×3 k-mesh, further k-points of its own for the field's response): 1.9 min on 16 vCPUs (Intel Xeon).", "r²SCAN single point with band energies, 2 runs (36 atoms, 3×3×3 k-mesh): 31 s (bands at 77 k-points) and 89 s (bands at 392 k-points) on 16 vCPUs (Intel Xeon).", "Together these used 62 vCPU-minutes."]}}